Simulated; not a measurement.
{"formula": "La4ZnSn3", "space_group": "Pmm2", "property": "magnetic ground state among collinear orders", "method": {"name": "r²SCAN", "program": "dft", "known_error": "On metals with no moment on V to Ni or in an f shell in our tests, it told rightly whether a magnet has a net moment or is an antiferromagnet in 4 of 7, gave moments to 7 of 18 that have no magnetic order, and made weak magnets' moments several times too large. Its competing phases and elements may have used any of our builds. Put on one zero, their energies agreed within 0.13 meV per atom in nine of ten, but about one magnetic run in fifty ended in another state."}, "notes": ["The moments are spins alone, and a site's is that within a sphere whose radius is about 0.4 of its atom's shortest bond.", "A label such as La1 counts that element's sites, in the structure's order.", "The values with spin–orbit coupling rest on a further run, with no atom moved and the spins started along c. All the others leave it out.", "r²SCAN can give a metal moments that are too large, or that the real one lacks, and can choose the wrong order."], "caution": "Some of these results are doubtful; see the notes after them.", "values": {"magnetic_order": "antiferromagnetic", "kind_of_order_is_decided_in_this_method": true, "net_moment_μB_per_formula_unit": 0.0, "site_moments_μB": {"La1": [0.14, -0.14], "La2": [0.21, -0.21], "La3": [0.14, -0.14], "La4": [0.28, -0.28], "Zn": [0.07, -0.07], "Sn2": [0.04, -0.04]}, "with_spin_orbit": {"sizes_of_spin_moments_μB": {"La": {"from": 0.13, "to": 0.28}}}, "without_it_on_the_same_k_points": {"sizes_of_spin_moments_μB": {"La": {"from": 0.13, "to": 0.28}}}, "list_of_orders": [{"order": "the ground state's order (spins opposed in all of the La2–La4 pairs at 9.00 Å)", "energy_meV_per_magnetic_atom": -5.0}, {"order": "parallel spins", "energy_meV_per_magnetic_atom": 0}, {"order": "parallel spins (0.3 μB on only half of the La)", "energy_meV_per_magnetic_atom": 0.8}, {"order": "another order (0.3 μB on only half of the La)", "energy_meV_per_magnetic_atom": 7.8}]}, "structure": {"cell": {"a": 4.469, "b": 4.687, "c": 12.009}, "sites": [["La", "1a", 0, 0, 0], ["La", "1b", 0, 0.5, 0.4916], ["La", "1c", 0.5, 0, 0.7118], ["La", "1d", 0.5, 0.5, 0.2174], ["Zn", "1a", 0, 0, 0.2791], ["Sn", "1b", 0, 0.5, 0.7712], ["Sn", "1c", 0.5, 0, 0.4263], ["Sn", "1d", 0.5, 0.5, 0.938]], "relaxed_in": "r²SCAN", "starting_structure": "a calculated one from the Alexandria database"}, "ground_state": {"method": "r²SCAN", "program": "dft", "energy_above_hull_meV_per_atom": 77}, "notes_on_the_results": {"notes": ["By their coarse meshes of k-points, the list's energies can be several meV off.", "Spins are parallel out to 3.98 Å, and opposed in all of the La1–La3 pairs at 4.12 Å and in none of the La1–La4 pairs at 4.16 Å.", "This is the lowest state found from 11 collinear starts. The list's distances and energies, per La, are from rougher runs with fewer k-points, on the structure relaxed from parallel spins. With the full k-points, and relaxed only where that promised a gain, this state lies 6.0 meV per La below parallel spins. Relaxing this order promised next to no gain, so its structure is the one to which the parallel start relaxed. The list leaves out the state without moments, which lies at +29."]}}